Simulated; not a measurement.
{"film": "amorphous InGaZnO₄ (cooled at 270 K/ps)", "defect": "one added H", "method": "Plane-wave PAW DFT in VASP 6.6.1, with the potentials In_d, Ga_d_GW, Zn, O and H, at 450 eV, in a periodic amorphous cell of about 72 metal atoms, made self-consistent at the one k-point (¼, ¼, ¼). Each run begins with a rough one in PBEsol, which in a charged cell gives a BRMIX warning, as it starts from neutral atoms. Every run is a single point at a structure that r²SCAN relaxed in our DFT code, in a cell that a learned potential had quenched. A defect's structure is a minimum from a search about one site. It needn't be the lowest there, nor its charge the stable one. The cell has one defect for about 100 O, and a uniform background cancels any charge. Its O are matched to the perfect film's by the least movement, which also names any vacant site, and a distance from the defect is from the nearest of that site and its H. r²SCAN and LAK are meta-GGAs, and HSE06 is a screened hybrid. A shift is a core electron's binding energy, as XPS sees it, less its element's mean in the perfect cell. An initial-state shift has no hole, and is that of the depth of r²SCAN's 1s level, for the metals too. A shift with the hole comes from the cost in total energy of taking an electron from one atom's O 1s, In 3d, Ga 2p or Zn 2p shell and out of the cell, while the valence electrons relax, without spin, and the atoms and the other core electrons are held. That cost less the 1s level's depth is set against its mean over eight O, or two atoms of that metal, drawn at random from the perfect cell, and the difference is added to the initial-state shift. A defect's cell is aligned with the perfect one on the levels of the half of the atoms that lie furthest from the defect. The atoms described are any hydroxyl's O, the nearest metal to any H on metal and, where electrons are trapped, the nearby metal or pair of metals whose spheres gain most s electrons in r²SCAN. Beside an H, those must also match the metals that hold the electrons in our DFT code. If that leaves no O or no metal, the most changed one is added, which is that within 4 Å whose 1s level the defect moves most, up or down. In, Ga and Zn count as bonded to O within 2.65, 2.35 and 2.5 Å, and to H within 2.45, 2.2 and 2.25, and H to O within 1.3.", "film's_making": "The film is modelled by 8 cubic, periodic and stoichiometric cells of 168 atoms, with no surface and no hydrogen of their own. A learned potential cooled each from a melt, at 270 K/ps from 1,900 to 700 K, at no pressure. r²SCAN relaxed the cells to zero pressure, though a cube keeps a shear stress of about 1 GPa, and aged them: it put a vacancy (neutral, and +2) or a proton at each O, or a hydride beside each metal atom, relaxed, undid that and relaxed again, and kept any form that was over 0.04 eV lower with no O–O or metal–metal bond. A wider search can still find lower ones. A sputtered or ALD film isn't made so, and its structure may differ.", "known_errors": "An initial-state shift can have the wrong sign beside a defect: in our first 450 or so defects, r²SCAN's hole added 0.4 to 1.0 eV at a hydroxyl, and took 0.3 to 1.0 eV from a metal with trapped electrons, 0.2 ± 0.1 from a hydride's metal and 0.1 ± 0.2 from an O beside a vacancy. Beside a charged defect that was alone, with no free carriers, the shifts would be roughly 0.2 eV higher for each positive charge and lower for each negative one, which can be 100% of them, and that isn't added. The few drawn atoms leave the zero of the shifts with a hole unsure by about 0.04 eV, or 8% of a shift of 0.5 eV. In five defects' cells, a cutoff of 600 eV or four k-points moved r²SCAN's shifts by at most 0.01 eV, or 2% of their mean size. Between gases, such shifts were within about 5% of those of PySCF with all electrons, though each metal had only two or three gases. No larger cell was tried, and no second code has repeated a film.", "lab_check": "Against hydroxyls' measured O 1s shifts in eight crystalline hydroxides and oxyhydroxides, r²SCAN's were 14% (0.16 eV) off on average, mostly too small, which passes our bar of 25%. LAK's and HSE06's were 12% off. In amorphous InGaZnO₄, ZnGa₂O₄ and ZnAl₂O₄, seven separations of O 1s from a metal's line, less the same in that metal's own oxide, were 92% (0.23 eV) off in r²SCAN, which misses that bar, though the sources themselves scatter by 0.1 to 0.3 eV. The shifts of metal–metal bonds in GaSe and InSe had the right sign and were 33% too small, but are too few for a test. No shift at a vacancy or a hydride was checked.", "series": "XPS shifts: added H atoms in amorphous InGaZnO₄ (cooled at 270 K/ps)", "cell": {"name": "cell 8, site 125", "atoms_with_no_defect": "In24 Ga24 Zn24 O96", "side_Å": 12.96, "film's_density_g/cm³": 5.75}, "charge": "−1", "hydrogen_is": "H on metal", "atoms_within_4_Å_of_the_defect_or_described_below,_by_their_numbers_in_this_cell,_xyz_in_Å": "H 168: 0.00 0.00 0.00; Zn 63: -0.35 -1.51 0.62; In 7: 0.93 1.53 0.43; O 109: 2.32 0.52 -0.87; O 148: -1.21 2.16 0.69; O 101: -0.70 -2.37 -1.01; O 96: -1.69 -0.65 2.01; O 162: 0.79 0.71 2.76; Ga 32: -2.33 1.01 1.61; Zn 68: -2.29 1.63 -1.09; O 158: 0.70 -2.28 2.07; O 125: -2.21 0.24 -2.38; O 161: 0.33 -0.47 -3.21; Ga 25: 3.18 -1.02 -1.08; In 20: -1.30 -1.69 -2.85; O 134: 1.51 3.21 -0.96; In 9: -0.15 -1.15 3.57; O 159: -3.67 0.90 0.31; Zn 70: -0.78 1.19 -3.55; O 124: 2.25 2.73 1.51", "about_this_form": ["This form came from a search for H on metal, which usually isn't the lowest at this charge: in r²SCAN a hydroxyl beside a metal–metal bond is often lower."], "atoms": [{"line": "O 1s of atom 109", "is": "the most changed O within 4 Å", "neighbours_(and_how_many_O_each_metal_has)": "Ga at 1.78 Å (4 O), Zn at 1.93 Å (5 O), In at 2.16 Å (5 O)", "from_the_defect_Å": 2.53, "in_the_perfect_film": "Ga at 1.80 Å (4 O), Zn at 2.03 Å (5 O), In at 2.10 Å (5 O)", "moved_from_there_Å": 0.27, "initial-state_shift_in_r²SCAN_eV": -0.49, "of_which_the_change_from_the_perfect_film_eV": -0.53, "shift_with_the_hole_eV": {"r²SCAN": -0.22, "LAK": -0.24, "HSE06": -0.27}}, {"line": "Zn 2p of atom 63", "is": "the nearest metal to an H on metal", "neighbours": "O at 1.88, 1.94 and 2.11 Å; H at 1.67 Å; nearest metal In at 2.98 Å", "from_the_defect_Å": 1.67, "in_the_perfect_film": "O at 1.88, 1.93, 2.05 and 2.09 Å; nearest metal In at 2.90 Å", "moved_from_there_Å": 0.84, "initial-state_shift_in_r²SCAN_eV": 0.22, "of_which_the_change_from_the_perfect_film_eV": 0.22, "shift_with_the_hole_eV": {"r²SCAN": -0.12, "LAK": -0.18, "HSE06": -0.11}}], "other_atoms_within_4_Å": {"columns": "the atom (and its neighbours), its distance from the defect in Å, its initial-state shift in r²SCAN, and the change in that from the perfect film, in eV", "rows": ["In 7 (5 O and 1 H, was 5 O) 1.84 0.07 -0.23", "O 148 (InGaZn2) 2.57 0.42 -0.43", "O 101 (In2Zn) 2.67 -0.39 -0.06", "O 96 (In2GaZn) 2.70 0.37 -0.18", "O 162 (In3Ga) 2.96 0.06 -0.30", "Ga 32 (4 O) 3.00 0.53 -0.15", "Zn 68 (4 O) 3.01 0.29 0.03", "O 158 (In2Zn) 3.16 -0.25 -0.06", "O 125 (InZn3) 3.26 0.17 0.00", "O 161 (InGaZn) 3.26 -0.23 0.04", "Ga 25 (4 O) 3.51 -0.21 -0.15", "In 20 (6 O) 3.57 0.09 -0.01", "O 134 (InGa2Zn) 3.67 -0.46 -0.11", "In 9 (6 O) 3.76 -0.33 -0.07", "O 159 (Ga2Zn) 3.79 0.50 -0.08", "Zn 70 (5 O) 3.82 -0.36 0.02", "O 124 (In2Ga) 3.85 -0.73 -0.04"]}, "initial-state_shifts_in_r²SCAN_of_the_cell's_96_O": {"mean_change_from_the_perfect_film_of_the_11_within_4_Å_eV": -0.16, "greatest_eV": {"here": 0.87, "at_the_same_sites_in_the_perfect_film": 0.92}, "number_over_+0.8_eV": {"here": 3, "at_the_same_sites_in_the_perfect_film": 5}}, "rough_addition_to_the_shifts_beside_the_defect_if_it_were_alone,_with_no_background_or_free_carriers,_as_a_point_charge_in_the_film's_calculated_static_permittivity_eV": -0.21, "mean_seconds_for_one_hole_on_16_vCPUs,_with_the_last_two_starting_from_r²SCAN's_orbitals": {"the start in PBEsol": 264, "r²SCAN": 486, "LAK": 509, "HSE06": 2825}, "run_times": ["r²SCAN ground state, with core levels and field gradients, in VASP, 2 runs (168 to 169 atoms): 603 to 765 s each on 16 vCPUs (AMD EPYC, Intel Xeon).", "single points with a core hole in r²SCAN, then LAK, then HSE06, in VASP, 2 runs (169 atoms): 4,030 to 4,141 s each on 16 vCPUs (AMD EPYC).", "LAK ground state, with core levels and field gradients, in VASP (169 atoms): 1,285 s on 16 vCPUs (AMD EPYC).", "HSE06 ground state, with core levels and field gradients, in VASP (169 atoms): 3,278 s on 16 vCPUs (AMD EPYC)."]}